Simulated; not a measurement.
{"formula": "HfZrAl2", "space_group": "Amm2", "property": "Bader charges", "method": {"name": "r²SCAN, with Bader's analysis of the density", "program": "our DFT code", "known_error": "In our tests on over 100 crystals, our DFT code's and VASP's mean charges of an element differed by 0.01 e in the median, and by about 0.3 e at most, in perchlorates, where our DFT code's match a calculation with all the electrons."}, "notes": ["A Bader charge is not an oxidation state: in a salt it's usually smaller, and in an alloy it also counts how the atoms share the space.", "Our own script averages the atoms' charges, and gives any maximum of the density on a bond between two like atoms of a non-metal or metalloid to those atoms.", "Electrons between the atoms, as in an electride, count as an atom's unless the density has a maximum there.", "The values leave out spin–orbit coupling."], "structure": {"cell": {"a": 4.274, "b": 3.308, "c": 10.86}, "sites": [["Hf", "2a", 0, 0, 0], ["Zr", "2b", 0.5, 0, 0.3219], ["Al", "2a", 0, 0, 0.7311], ["Al", "2b", 0.5, 0, 0.5898]], "relaxed_in": "r²SCAN", "starting_structure": "a calculated one from the Alexandria database"}, "values": {"mean_charges_e": {"Hf": 0.87, "Zr": 1.01, "Al": -0.94}, "mean_basin_volumes_Å3": {"Hf": 18.4, "Zr": 17.2, "Al": 20.6}}, "ground_state": {"method": "r²SCAN", "program": "our DFT code", "energy_above_hull_meV_per_atom": 33, "magnetic_order": "none"}, "run_times": {"this_property": ["Our DFT code, r²SCAN single point with Bader charges (4 atoms, 3,000 k-points): 34 s on 4 vCPUs (AMD EPYC)."]}}